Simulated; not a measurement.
{"formula": "UTeO5", "space_group": "Pbcm", "property": "refractive index and optical absorption", "method": {"name": "r²SCAN+rVV10 by independent particles, moved to HSE06's gap, without excitons, local fields, phonons or spin–orbit coupling", "program": "dft", "known_error": "In our tests on 54 crystals with direct gaps over 1.2 eV, it missed the refractive index measured below the gap by 3% on average, while Abbe numbers were about a quarter too high, and absorption near the edge was often only half the measured."}, "notes": ["The onsets share the error of HSE06's gap.", "Coordinates of k are in the reciprocal axes of the conventional cell.", "The remaining notes are on the crystal's structure and ground state.", "The crystal's relaxation began in space group Pca2_1 with 28 atoms in the primitive cell, and ended within 0.03 Å of the higher symmetry of space group Pbcm.", "Where empty 5f levels set the gap, that in r²SCAN+rVV10 can be far narrower than a hybrid functional's, and we haven't tested it against measurement.", "With spin–orbit coupling a gap in r²SCAN+rVV10 is usually too narrow, so it needn't be nearer the real one than the gap without."], "caution": "Some of these results are doubtful; see the notes after them.", "structure": {"cell": {"a": 5.278, "b": 9.28, "c": 7.945}, "sites": [["U", "4a", 0, 0, 0], ["Te", "4d", 0.376, 0.2444, 0.25], ["O", "4c", 0.2453, 0.25, 0], ["O", "4d", 0.0783, 0.1262, 0.25], ["O", "4d", 0.2203, 0.4265, 0.25], ["O", "8e", 0.2823, 0.5983, 0.5533]], "relaxed_in": "r²SCAN+rVV10", "starting_structure": "a calculated one from the Materials Project"}, "values": {"refractive_index_at_long_wavelengths": 2.11, "electronic_permittivity": 4.46, "refractive_index_at_589_nm": 2.17, "refractive_index_at_589_nm_by_polarisation": {"along a": 2.14, "along b": 2.12, "along c": 2.24}, "birefringence_at_long_wavelengths": 0.11, "birefringence_at_589_nm": 0.128, "abbe_number": 28, "onset_of_direct_absorption_at_1_per_μm_eV": 4.14, "onset_above_band_gap_eV": 0.19, "onset_of_direct_absorption_at_10_per_μm_eV": 4.34, "direct_absorption_at_589_nm_per_μm": 0, "efficiency_of_an_ideal_solar_cell_0.5_μm_thick_by_direct_absorption_percent": 0.0}, "measured": ["Measured on UO2(TeO3) (schmitterite, Pca21): refractive index 2.05 (at 589 nm, middle principal value).", "Measured on UO2TeO3 (schmitterite): refractive index 2.05 (single crystal, at 589 nm, middle principal value)."], "ground_state": {"method": "r²SCAN+rVV10", "program": "dft", "energy_above_hull_meV_per_atom": 0, "magnetic_order": "none"}, "notes_on_the_results": {"notes": ["Every transition is moved up by 1.68 eV, which makes the least direct gap 3.99 eV, as in HSE06. The band gap in HSE06 is 3.95 eV, and without phonons nothing is absorbed between the two.", "The transition across r²SCAN+rVV10's least direct gap, at the zone-boundary point k = (0.5, 0, 0), is forbidden or nearly so: its Kane energy 2|p|²/m is under 0.01 eV. The first transition at that point whose mean Kane energy is 1 eV or more lies 2.68 eV higher.", "The polarisations' onsets lie close together: their spread, from where one reaches 1 per μm to where all do, is 0.04 eV.", "Up to 11 eV, the mean ε₂, smoothed by 0.1 eV, has peaks of 1.2 at 4.4 eV, 3.1 at 6.2 eV, 5.8 at 7.6 eV and 5.9 at 8.7 eV.", "Local fields would lower the index and the absorption most for light polarised perpendicular to its layers. In our tests on four layered semiconductors, that index less the one within the layers was 0.2 to 0.6 too high, so a large birefringence may be half the real one, and a small one many times too small or of the wrong sign. With an empty 5f shell, the real absorption can begin far under HSE06's gap. UO₃'s begins about 1 eV under it (Wei et al., Chem. Sci. 16, 6744, 2025), and uranyl salts absorb from 2.5 eV (Skrodzki et al., Sci. Rep. 8, 11629, 2018), though our HSE06 gives UO₂F₂ a gap of 5.0 eV. If p, d or f levels of uranium and Te form a band edge, spin–orbit coupling mixes them, which can brighten a weak or forbidden transition, though not one that parity forbids. r²SCAN+rVV10 misplaces the f levels of uranium, so the transitions from or to them are unreliable.", "Spin–orbit coupling, which is left out, narrows the least direct gap by 0.33 eV, and may move the onsets by as much.", "A uranyl group also absorbs light from about 2.5 eV (Skrodzki et al., 2018, Sci. Rep. 8, 11629), by an excitation within the group, which a band gap leaves out.", "The remaining notes are on the crystal's structure and ground state.", "The crystal's relaxation moved far from the starting structure."]}, "run_times": {"this_property": ["HSE06 single point with band energies (28 atoms, 45 k-points, bands at 7 k-points): 6.4 min on 16 vCPUs (AMD EPYC).", "r²SCAN+rVV10 single point with independent-particle optics (28 atoms, 54 k-points, 252 bands, k·p interpolation between the k-points): 66 s on 16 vCPUs (AMD EPYC).", "r²SCAN+rVV10 single point with independent-particle optics (28 atoms, 54 k-points, 1 k-point for the optics, 88 empty bands): 36 s on 16 vCPUs (AMD EPYC).", "Together these used 2.2 vCPU-hours."]}}